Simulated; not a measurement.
{"material": "amorphous SiO₂/largely crystalline HfO₂ with an oxide layer of 75% Tl and 25% Lu", "family": "dipole layers between amorphous silica and largely crystalline hafnia", "design": {"dopant": "Tl", "codopant": "Lu", "share": 25}, "added_cations_1e14_per_cm2": {"Lu": 1.81, "Tl": 5.44}, "method": "Learned potentials made this structure. NEP89 quenched the two films, and PET-MAD relaxed them, and then, with every mass set to 25 u, melted the middle of the stack at 5000 K, held it at 3200 K for 4.5 ps, cooled it to 1400 K in 9 ps and then to 100 K, and relaxed it. r²SCAN at 500 eV (PAW, Γ point, dipole correction) then relaxed it for up to 12 steps, towards 0.12 eV/Å. Atoms tagged 0 stayed where the potentials put them, and those tagged 2 moved as one body. The undoped stacks' and crystalline oxides' values were calculated beforehand in the DFT code, with the same PAW files. A threshold shift is the vacuum step of a blank, which is the same stack with a layer of HfO₂, less this stack's.", "check_against_measurements": "This method missed its check: for six elements, differences between mean shifts were 0.32 V off, where 0.25 was allowed and predicting no change gives 0.44. That supports a large change's direction, and not its size. The other quantities are unchecked. No measured shift was compared for Lu. No measured shift was compared for Tl.", "limits": "There is no silicon channel, gate metal or fixed charge, and the layer was put at the interface by hand. The potentials have no explicit long-range electrostatics. PET-MAD's energies favour large dipoles more than r²SCAN's do, so it probably exaggerates differences between layers. The slab's free faces can set its gap. The melt's height is fixed by an assumed volume for each oxide, which the added thickness mostly repeats.", "note": "This is one small glass. Its step scatters from glass to glass by 0.6 to 1.2 V, depending on the layer, so only the mean of many is a prediction. A state's shares are as the DFT code divides it among the atoms, and another division would give other shares.", "zero_of_the_shifts": "The blank only adds HfO₂ to HfO₂, which should shift nothing, yet its vacuum step lies 0.26 ± 0.05 V from that of the stack with no layer, for an unknown cause. So the zero of these shifts is unsure by about that much, and those from the blank were mostly more negative than the measured ones.", "threshold_shift_of_all_cells_V": {"mean": -0.872, "standard_error": 0.071, "cells": 125, "mean_from_the_stack_with_no_layer": -0.607}, "r2SCAN": {"vacuum_step_hafnia_less_silica_eV": -0.715, "slab_gap_eV": 3.594, "highest_filled_state_shares": {"Si": 0.01, "O": 0.67, "Hf": 0.03, "Tl": 0.28, "Lu": 0.01}, "lowest_empty_state_shares": {"Si": 0.02, "O": 0.39, "Hf": 0.08, "Tl": 0.51, "Lu": 0.01}, "threshold_shift_V": -1.307, "largest_force_left_eV_per_angstrom": 0.114, "dopants": {"Lu": {"effective_coordination_number": 5.75, "oxygen_bond_angstrom": 2.233, "share_of_its_oxygens_on_Si": 0.2, "share_of_its_oxygens_on_Hf": 0.8}, "Tl": {"effective_coordination_number": 3.28, "oxygen_bond_angstrom": 2.61, "share_of_its_oxygens_on_Si": 0.44, "share_of_its_oxygens_on_Hf": 0.56}}, "Si_O_Si_bridges": 46, "oxygens_on_one_Si": 4, "O_O_bonds": 0}, "structure_from_the_learned_potentials": {"cell_angstrom": [10.5, 10.5, 29.0], "elements": "Si O Si O Si O Si Si O O O Si O Si O O O Si O O O O Si O Si O O O O Si O O O O O O Si Si Si Si Si O O O O O Si O O O O O O O O O Si O O O Si Si O O O Si O Si O O Si Si O O Hf Hf O O Hf O Hf O O O O Hf Hf O Hf O Hf O O Hf O O O O O Hf O Hf O O O O Hf O O O O Hf O O Hf O O Hf Hf O O Hf O Hf Hf O Hf O O O Hf O O O Hf O O O O O O Hf Hf O O O Tl Tl O Tl O Lu O Tl Tl O Lu Tl", "tags": "01010000111111011111110110011001001011101000011110000010000101001101001012122112212112211222111221112121111122121111221112221212122122122212122211111111111111", "positions_angstrom": [[3.743, 9.258, 7.258], [4.554, 4.291, 10.783], [0.996, 9.025, 6.416], [4.088, 6.991, 11.905], [5.669, 6.847, 7.424], [3.729, 0.395, 7.471], [1.188, 6.043, 6.097], [9.689, 3.949, 5.865], [10.237, 9.49, 12.369], [1.84, 7.986, 12.962], [8.734, 4.702, 12.056], [8.766, 1.443, 9.299], [1.116, 8.18, 10.465], [1.783, 4.657, 10.284], [6.398, 7.084, 8.849], [8.108, 6.548, 13.929], [7.094, 0.361, 13.247], [7.763, 1.8, 13.19], [0.236, 4.746, 9.967], [9.285, 0.433, 10.482], [2.762, 5.903, 9.805], [2.283, 4.83, 11.862], [3.985, 4.706, 6.218], [9.42, 1.559, 12.851], [3.424, 8.326, 12.74], [5.349, 4.508, 5.292], [6.988, 3.467, 7.126], [8.826, 2.903, 9.979], [4.168, 8.503, 14.113], [10.188, 5.199, 8.531], [9.614, 4.097, 7.493], [1.273, 1.037, 11.912], [8.946, 6.193, 8.815], [3.477, 3.138, 6.456], [2.383, 3.308, 9.614], [4.702, 2.614, 8.538], [3.617, 5.62, 11.183], [8.634, 6.291, 12.446], [3.952, 2.972, 9.957], [4.295, 1.884, 7.154], [7.914, 3.755, 11.024], [2.595, 9.152, 6.108], [4.532, 5.652, 7.468], [8.241, 4.316, 5.16], [0.747, 9.041, 8.027], [3.804, 1.653, 10.937], [0.551, 8.138, 11.993], [7.798, 6.989, 11.164], [10.154, 6.856, 12.275], [8.18, 1.117, 6.122], [0.695, 7.567, 5.75], [9.844, 1.242, 8.131], [0.072, 10.287, 5.928], [0.232, 5.026, 5.279], [2.006, 0.055, 9.746], [2.716, 5.594, 5.693], [6.854, 4.629, 5.974], [5.634, 1.477, 6.341], [7.288, 1.22, 8.532], [7.126, 2.655, 11.903], [9.772, 1.103, 6.48], [10.183, 0.54, 11.869], [5.046, 8.304, 6.921], [3.22, 8.6, 8.651], [7.081, 4.77, 10.056], [7.561, 6.285, 9.693], [6.85, 6.189, 6.484], [1.768, 9.033, 9.257], [0.929, 5.877, 7.708], [10.278, 2.436, 5.681], [2.642, 0.525, 11.148], [7.044, 1.832, 7.036], [1.636, 8.303, 19.803], [3.087, 3.04, 21.827], [5.584, 1.172, 18.675], [1.838, 6.532, 23.414], [5.941, 4.787, 23.838], [9.912, 4.826, 16.337], [2.812, 9.992, 19.585], [0.692, 4.783, 23.84], [1.839, 3.035, 23.414], [4.241, 1.24, 20.172], [8.336, 3.034, 21.828], [6.937, 1.27, 20.2], [6.51, 7.834, 16.458], [9.75, 8.282, 22.31], [7.088, 3.035, 23.414], [4.206, 6.476, 17.964], [2.887, 3.082, 19.602], [0.694, 8.283, 23.834], [4.501, 8.287, 22.309], [5.615, 10.036, 22.024], [4.258, 4.885, 20.129], [5.557, 4.908, 18.377], [1.755, 4.804, 19.853], [0.694, 1.285, 23.837], [8.335, 6.538, 21.827], [9.537, 1.267, 20.129], [4.513, 3.06, 18.264], [5.436, 8.264, 18.044], [3.134, 4.788, 23.786], [8.19, 6.352, 19.817], [0.364, 6.531, 22.024], [1.493, 9.991, 17.882], [4.204, 8.318, 20.026], [1.415, 6.531, 18.017], [8.261, 10.142, 19.763], [9.324, 6.533, 18.225], [0.366, 3.035, 22.023], [3.085, 10.034, 21.826], [1.541, 3.13, 17.971], [9.751, 4.783, 22.311], [9.54, 4.769, 20.173], [6.484, 6.954, 19.102], [0.281, 1.315, 18.187], [7.082, 2.324, 17.935], [8.385, 1.288, 23.785], [1.837, 10.033, 23.411], [0.164, 8.307, 18.203], [1.79, 1.297, 19.712], [9.204, 8.28, 20.114], [9.751, 1.285, 22.31], [5.943, 1.285, 23.839], [7.087, 6.536, 23.413], [8.12, 2.902, 19.747], [3.136, 8.285, 23.784], [2.855, 6.567, 19.61], [3.135, 1.287, 23.779], [6.99, 4.576, 19.767], [8.382, 4.786, 23.782], [4.501, 4.786, 22.31], [10.157, 1.595, 16.305], [8.386, 8.286, 23.786], [8.335, 10.036, 21.828], [0.269, 4.777, 18.354], [5.615, 3.035, 22.025], [3.086, 6.535, 21.827], [5.944, 8.288, 23.836], [4.226, 10.125, 17.975], [0.362, 10.034, 22.024], [6.678, 9.826, 18.579], [4.503, 1.285, 22.308], [7.089, 10.035, 23.415], [5.614, 6.537, 22.022], [10.171, 7.996, 16.273], [3.383, 9.736, 11.851], [2.869, 10.316, 15.693], [0.808, 2.933, 14.685], [6.977, 4.971, 16.904], [1.452, 6.421, 15.398], [9.516, 3.073, 18.332], [8.418, 6.597, 16.131], [9.492, 10.08, 18.199], [8.446, 10.078, 15.522], [5.337, 6.355, 14.749], [7.763, 2.663, 14.524], [8.378, 3.219, 16.412], [6.365, 9.759, 11.356]]}, "structure_after_r2SCAN": {"cell_angstrom": [10.5, 10.5, 29.0], "elements": "Si O Si O Si O Si Si O O O Si O Si O O O Si O O O O Si O Si O O O O Si O O O O O O Si Si Si Si Si O O O O O Si O O O O O O O O O Si O O O Si Si O O O Si O Si O O Si Si O O Hf Hf O O Hf O Hf O O O O Hf Hf O Hf O Hf O O Hf O O O O O Hf O Hf O O O O Hf O O O O Hf O O Hf O O Hf Hf O O Hf O Hf Hf O Hf O O O Hf O O O Hf O O O O O O Hf Hf O O O Tl Tl O Tl O Lu O Tl Tl O Lu Tl", "tags": "01010000111111011111110110011001001011101000011110000010000101001101001012122112212112211222111221112121111122121111221112221212122122122212122211111111111111", "positions_angstrom": [[3.743, 9.258, 7.258], [4.554, 4.274, 10.779], [0.996, 9.025, 6.416], [4.089, 6.994, 11.842], [5.669, 6.847, 7.424], [3.729, 0.395, 7.471], [1.188, 6.043, 6.097], [9.689, 3.949, 5.865], [10.214, 9.428, 12.344], [1.829, 7.932, 12.922], [8.709, 4.64, 11.988], [8.768, 1.413, 9.296], [1.108, 8.15, 10.44], [1.778, 4.641, 10.28], [6.398, 7.084, 8.849], [8.066, 6.446, 13.829], [6.997, 0.157, 12.875], [7.622, 1.606, 13.018], [0.233, 4.737, 9.961], [9.282, 0.369, 10.438], [2.763, 5.873, 9.78], [2.283, 4.832, 11.85], [3.985, 4.706, 6.218], [9.307, 1.474, 12.796], [3.411, 8.285, 12.726], [5.349, 4.508, 5.292], [6.988, 3.467, 7.126], [8.855, 2.874, 9.955], [4.139, 8.387, 14.115], [10.188, 5.199, 8.531], [9.614, 4.097, 7.493], [1.222, 0.999, 11.906], [8.946, 6.193, 8.815], [3.477, 3.138, 6.456], [2.375, 3.287, 9.611], [4.702, 2.614, 8.538], [3.616, 5.605, 11.163], [8.627, 6.226, 12.366], [3.944, 2.952, 9.966], [4.295, 1.884, 7.154], [7.885, 3.7, 10.962], [2.595, 9.152, 6.108], [4.532, 5.652, 7.468], [8.241, 4.316, 5.16], [0.747, 9.041, 8.027], [3.78, 1.636, 10.947], [0.538, 8.086, 11.962], [7.772, 6.948, 11.129], [10.145, 6.793, 12.213], [8.18, 1.117, 6.122], [0.695, 7.567, 5.75], [9.844, 1.242, 8.131], [0.072, 10.287, 5.928], [0.232, 5.026, 5.279], [2.01, 0.04, 9.754], [2.716, 5.594, 5.693], [6.854, 4.629, 5.974], [5.634, 1.477, 6.341], [7.288, 1.22, 8.532], [7.055, 2.587, 11.774], [9.772, 1.103, 6.48], [10.137, 0.481, 11.853], [5.046, 8.304, 6.921], [3.22, 8.6, 8.651], [7.073, 4.725, 9.98], [7.549, 6.249, 9.666], [6.85, 6.189, 6.484], [1.767, 9.026, 9.259], [0.929, 5.877, 7.708], [10.278, 2.436, 5.681], [2.614, 0.51, 11.172], [7.044, 1.832, 7.036], [1.679, 7.974, 19.579], [3.123, 2.701, 21.568], [5.643, 0.83, 18.43], [1.874, 6.193, 23.155], [5.977, 4.448, 23.579], [9.976, 4.488, 16.079], [2.855, 9.665, 19.336], [0.727, 4.444, 23.581], [1.874, 2.695, 23.155], [4.278, 0.901, 19.909], [8.372, 2.695, 21.569], [6.976, 0.939, 19.962], [6.562, 7.495, 16.246], [9.786, 7.943, 22.051], [7.124, 2.696, 23.155], [4.239, 6.146, 17.7], [2.948, 2.748, 19.333], [0.73, 7.944, 23.575], [4.536, 7.947, 22.05], [5.651, 9.697, 21.765], [4.298, 4.555, 19.868], [5.598, 4.597, 18.136], [1.797, 4.459, 19.592], [0.729, 0.946, 23.578], [8.371, 6.198, 21.568], [9.581, 0.927, 19.869], [4.586, 2.728, 18.024], [5.463, 7.93, 17.807], [3.17, 4.449, 23.527], [8.218, 6.002, 19.571], [0.4, 6.192, 21.765], [1.525, 9.66, 17.66], [4.244, 7.981, 19.766], [1.459, 6.215, 17.788], [8.3, 9.805, 19.51], [9.383, 6.177, 18.002], [0.402, 2.696, 21.764], [3.121, 9.695, 21.567], [1.609, 2.8, 17.682], [9.787, 4.444, 22.052], [9.577, 4.433, 19.926], [6.508, 6.602, 18.861], [0.316, 0.969, 17.957], [7.168, 1.943, 17.684], [8.421, 0.949, 23.526], [1.873, 9.694, 23.152], [0.207, 7.985, 17.998], [1.829, 0.981, 19.45], [9.255, 7.946, 19.847], [9.787, 0.946, 22.051], [5.979, 0.946, 23.58], [7.123, 6.196, 23.154], [8.166, 2.563, 19.494], [3.171, 7.946, 23.525], [2.897, 6.236, 19.36], [3.171, 0.947, 23.52], [7.036, 4.23, 19.506], [8.418, 4.447, 23.523], [4.536, 4.447, 22.052], [10.189, 1.281, 16.057], [8.422, 7.946, 23.527], [8.371, 9.697, 21.569], [0.312, 4.453, 18.12], [5.65, 2.696, 21.766], [3.122, 6.196, 21.568], [5.98, 7.948, 23.578], [4.27, 9.791, 17.722], [0.398, 9.695, 21.765], [6.704, 9.467, 18.376], [4.539, 0.946, 22.049], [7.125, 9.696, 23.156], [5.65, 6.198, 21.764], [10.186, 7.694, 16.065], [3.362, 9.723, 11.877], [3.021, 10.227, 15.482], [1.178, 2.735, 14.863], [7.038, 4.631, 16.682], [1.508, 6.187, 15.184], [9.585, 2.747, 18.097], [8.455, 6.278, 15.962], [9.512, 9.758, 17.932], [8.637, 9.746, 15.251], [5.39, 6.125, 14.546], [7.459, 2.354, 14.407], [8.424, 2.875, 16.161], [6.255, 9.721, 10.952]]}, "run_times": ["melt and quench of 2 cells with the learned potential PET-MAD, 64 runs (158 atoms): 1,978 to 5,809 s each on 4 vCPUs (AMD EPYC, Intel Xeon).", "r²SCAN relaxation, 126 runs (158 atoms): 113 to 1,008 s each on 16 vCPUs (AMD EPYC, Intel Xeon).", "HSE06 single point, 3 runs (158 atoms): 393 to 486 s each on 16 vCPUs (AMD EPYC)."]}